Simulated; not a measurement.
{"formula": "Ca4Al5Si6", "space_group": "Cmc2_1", "property": "orbital make-up of the electronic states", "method": {"name": "r²SCAN, with Löwdin's projections of the states", "program": "our DFT code", "known_error": "In our tests on 61 crystals, our DFT code and VASP agreed within 0.05 eV on a centre and 1 point on a share nine times in ten, but another choice of orbitals often changes a share by 10 to 60% of itself, and typically moves a centre by 0.1 eV, or by 0.3 for an early metal's d and 0.7 for a metal's p."}, "notes": ["Our DFT code projects the states on free atoms' orbitals, made orthogonal by Löwdin's method, and our own script averages over energy, so counts and shares are approximate.", "A shell's centre is the mean energy of the middle 80% of its filled states, over all its element's atoms, and its marks are the means around their 10% and 90% points. Its count includes its share of the bonds, so a formally empty shell has one too.", "Energies are from the Fermi level, and states are counted down to −17 eV. A shell may have gaps between its marks, so its centre is a mean and needn't be a level. Weight in a distant band can pull a mark far out, and the centre too.", "Densities of states are of both spins, and are converged to about 5%, except beside narrow peaks and in dips. Those at the Fermi level are averaged over about 0.1 eV, so beside a steep edge they take in its tail.", "The rest of the states lies in shells that aren't named, such as most elements' outer s, or in no orbital, as between the atoms. Most metals' empty p shells aren't projected on, so their neighbours' counts and shares take in part of that weight.", "The empty d shell of Ca is projected on for the shares, and not for the counts.", "The d shell of Ca is wide enough to take in part of the neighbours' states, so its weight at the Fermi level can be too high."], "structure": {"cell": {"a": 4.325, "b": 18.753, "c": 15.428}, "sites": [["Ca", "4a", 0, 0.0066, 0], ["Ca", "4a", 0, 0.028, 0.2687], ["Ca", "4a", 0, 0.1693, 0.8096], ["Ca", "4a", 0, 0.1758, 0.4451], ["Al", "4a", 0, 0.144, 0.1295], ["Al", "4a", 0, 0.2973, 0.1273], ["Al", "4a", 0, 0.3484, 0.7673], ["Al", "4a", 0, 0.3564, 0.4857], ["Al", "4a", 0, 0.4337, 0.1847], ["Si", "4a", 0, 0.1199, 0.6243], ["Si", "4a", 0, 0.2157, 0.9957], ["Si", "4a", 0, 0.2215, 0.2605], ["Si", "4a", 0, 0.4314, 0.6305], ["Si", "4a", 0, 0.432, 0.8959], ["Si", "4a", 0, 0.4439, 0.3559]], "relaxed_in": "r²SCAN", "starting_structure": "a calculated one from the Alexandria database"}, "values": {"filled_shells": {"Al 3p": {"electrons_per_atom": 2.1, "centre_eV": -4.82, "lower_mark_eV": -9.5, "upper_mark_eV": -1.7}, "Si 3p": {"electrons_per_atom": 3.5, "centre_eV": -3.07, "lower_mark_eV": -6.2, "upper_mark_eV": -1.2}}, "states_at_the_fermi_level_per_eV_per_atom": 0.2, "mean_states_per_eV_per_atom_in_ranges_from_the_fermi_level": {"−1.5 to 0 eV": 0.24, "−0.3 to 0 eV": 0.19, "0 to 0.3 eV": 0.28, "0 to 1.5 eV": 0.44}, "shares_at_the_fermi_level_percent": {"Si 3p": 25, "Ca 3d": 23, "Al 3p": 22, "the rest": 31}, "states_at_the_fermi_level_per_eV_per_atom_of_its_element": {"Ca 3d": 0.17, "Al 3p": 0.13, "Si 3p": 0.12}}, "ground_state": {"method": "r²SCAN", "program": "our DFT code", "energy_above_hull_meV_per_atom": 56, "magnetic_order": "none"}, "notes_on_the_results": {"notes": ["Within 1.5 eV of the Fermi level the density of states, per eV and atom and averaged over about 0.1 eV, is highest (0.56) at +1.40 eV. Within 1.5 eV of the Fermi level it is lowest (0.13) at −0.35 eV."]}, "run_times": {"this_property": ["Our DFT code, r²SCAN single point with density of states, 2 runs (30 atoms, 243 k-points, 1,280-point k-mesh for the density of states): 4.9 to 5.5 min each on 16 vCPUs (AMD EPYC).", "Of these, the runs added for the analysis of the shells (methods run: r²SCAN) used 88 vCPU-minutes.", "Of these, the runs added for the analysis of the Fermi level (methods run: r²SCAN) used 79 vCPU-minutes.", "A calculation may also rest on runs that weren't added for it."]}}